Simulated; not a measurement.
{"formula": "TbMnInBr6", "space_group": "P-31c", "property": "orbital make-up of the electronic states", "method": {"name": "r²SCAN+U+rVV10 (U = 1.7 eV on Mn), with Löwdin's projections of the states", "program": "our DFT code", "known_error": "In our tests on eleven compounds of Cr to Ni, VASP's U, which acts on other orbitals than our DFT code's, gave the d states 1 to 9 points more of the valence edge, in one made the lowest empty state another band's, and moved the d states' centre up by up to 0.4 eV and the anion's p down by up to 0.6 in the five where those were compared, while another choice of orbitals often changes a share by 10 to 60% of itself."}, "notes": ["Our DFT code projects the states on free atoms' orbitals, made orthogonal by Löwdin's method, and our own script averages over energy, so counts and shares are approximate.", "A shell's centre is the mean energy of the middle 80% of its filled states, over all its element's atoms, and its marks are the means around their 10% and 90% points. Its count includes its share of the bonds, so a formally empty shell has one too.", "Energies are from the valence-band top, and states are counted down to −12 eV, or −17 for Tb 5d, In 5s, In 5p and Br 4p. A shell may have gaps between its marks, so its centre is a mean and needn't be a level. Weight in a distant band can pull a mark far out, and the centre too.", "The U lowers the filled states of the shell that it acts on and raises the empty ones, so these figures depend on its size.", "The shares of the highest filled and the lowest empty state are means over any states that are degenerate with them. Those within 0.3 eV can differ, since a flatter band nearby can outweigh that state.", "The rest of the states lies in shells that aren't named, such as most elements' outer s, or in no orbital, as between the atoms. Most metals' empty p shells aren't projected on, so their neighbours' counts and shares take in part of that weight.", "The d shell of Tb is wide enough to take in part of the neighbours' states, so its weight in the filled states can be too high.", "These states are calculated without spin–orbit coupling, which would split Br 4p and In 5p.", "The remaining notes are on the crystal's structure and ground state.", "Tb is calculated as trivalent, with its 4f electrons held in the core, so their moment and levels are left out. Its PAW file is pslibrary's, regenerated with an added f projector that was set by agreement with VASP.", "In our tests on five chlorides and bromides, the gap in r²SCAN with a U was up to 1.5 eV too narrow.", "r²SCAN+U+rVV10 can choose the wrong magnetic order, or give one to a crystal that really has none."], "caution": "The crystal's structure or ground state is in some doubt; see the notes after the results.", "structure": {"cell": {"a": 7.102, "c": 13.815}, "sites": [["Tb", "2c", "1/3", "2/3", 0.25], ["Mn", "2d", "2/3", "1/3", 0.25], ["In", "2b", 0, 0, 0], ["Br", "12i", 0.0112, 0.3774, 0.6346]], "relaxed_in": "r²SCAN+U+rVV10 (U = 1.7 eV on Mn)", "starting_structure": "a calculated one from the Alexandria database"}, "values": {"filled_shells": {"Tb 5d": {"electrons_per_atom": 1.7, "centre_eV": null, "lower_mark_eV": null, "upper_mark_eV": -1.9}, "Mn 3d": {"electrons_per_atom": 5.2, "centre_eV": -3.9, "lower_mark_eV": -4.7, "upper_mark_eV": -1.8}, "In 5s": {"electrons_per_atom": 2.0, "centre_eV": -2.24, "lower_mark_eV": -4.8, "upper_mark_eV": -0.2}, "In 5p": {"electrons_per_atom": 0.8, "centre_eV": null, "lower_mark_eV": null, "upper_mark_eV": -2.0}, "Br 4p": {"electrons_per_atom": 5.4, "centre_eV": -2.65, "lower_mark_eV": -4.2, "upper_mark_eV": -1.5}}, "shares_within_0.3_eV_of_the_valence_band_top_percent": {"Br 4p": 48, "In 5s": 42, "Mn 3d": 4, "Tb 5d": 2, "In 5p": 1, "the rest": 2}, "shares_within_0.3_eV_of_the_conduction_band_bottom_percent": {"Tb 5d": 46, "Mn 3d": 25, "In 5p": 12, "Br 4p": 5, "the rest": 11}, "shares_of_the_highest_filled_state_percent": {"Br 4p": 52, "In 5s": 46, "the rest": 2}, "shares_of_the_lowest_empty_state_percent": {"Tb 5d": 53, "In 5p": 13, "Br 4p": 2, "the rest": 32}}, "ground_state": {"method": "r²SCAN+U+rVV10", "program": "our DFT code", "energy_above_hull_meV_per_atom": 34, "magnetic_order_without_4f_moments": "antiferromagnetic", "kind_of_order_is_decided_in_this_method": false}, "notes_on_the_results": {"notes": ["Part of Tb 5d lies far down, among the s bands, which pull its lower mark down to −14.2 eV, and can pull its centre too, which comes out at −4.18 eV, so neither is given as a value.", "Part of In 5p lies far down, among the s bands, which pull its lower mark down to −14.8 eV, and can pull its centre too, which comes out at −5.15 eV, so neither is given as a value.", "The remaining notes are on the crystal's structure and ground state.", "The magnetic order is undecided, since the lowest states are too close to rank with confidence. The spins lie 7.1 Å or more apart and hardly couple, so they would be paramagnetic at all but the lowest temperatures.", "The gap depends on the order: in r²SCAN+U+rVV10 and on the same k-points, another state, with a net moment of 5.0 μB per formula unit, has a gap that is 0.14 eV narrower."]}, "run_times": {"this_property": ["Our DFT code, r²SCAN+U+rVV10 single point with density of states (18 atoms, 48 k-points, 324-point k-mesh for the density of states, spin-polarised): 65 s on 16 vCPUs (AMD EPYC)."]}}